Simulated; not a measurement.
{"formula": "Na2CaCuBr5", "space_group": "Cmc2_1", "property": "spin–orbit splittings at the band edges", "method": {"name": "r²SCAN with spin–orbit coupling", "program": "dft", "known_error": "In our tests on 11 semiconductors with no atom heavier than tellurium, r²SCAN's split-off energies were typically 5% under the measured ones (in Carrier and Wei, arXiv:cond-mat/0403409), while its gaps are usually too narrow, and its spin splittings have had only one test against measurement (Sakano et al., arXiv:1205.3005)."}, "notes": ["The bands, and so the gap, were made self-consistent with spin–orbit coupling, with no atom moved.", "Coordinates of k are in the reciprocal axes of the conventional cell.", "The remaining notes are on the crystal's structure and ground state.", "r²SCAN binds monovalent Cu in halides too weakly against divalent Cu and the metal, by 0.3 to 0.5 eV for each Cu atom in our tests against measurement. So it makes the real CuCl, CuBr and CuI unstable, and halides with less Cu too stable.", "r²SCAN+rVV10 puts Cu's and Ag's filled d levels too high, so such a compound's gap is typically 1 to 2 eV too narrow, and can close."], "values": {"r²SCAN_gap_without_the_coupling_eV": 2.59, "r²SCAN_gap_with_the_coupling_eV": 2.58, "valence_top_at": "near k = (0.03, 0.03, 0)", "conduction_bottom_at": "Γ", "valence_spin_splitting_meV": 18, "valence_spin_splitting_coefficient_α_eV_Å": 0.22, "conduction_spin_splitting_meV": 0, "conduction_spin_splitting_coefficient_α_eV_Å": "under 0.05"}, "structure": {"cell": {"a": 4.077, "b": 18.176, "c": 12.904}, "sites": [["Na", "4a", 0, 0.0955, 0], ["Na", "4a", 0, 0.1117, 0.3303], ["Ca", "4a", 0, 0.1993, 0.6403], ["Cu", "4a", 0, 0.4367, 0.2417], ["Br", "4a", 0, 0.041, 0.6433], ["Br", "4a", 0, 0.3059, 0.2978], ["Br", "4a", 0, 0.2974, 0.9853], ["Br", "4a", 0, 0.357, 0.6573], ["Br", "4a", 0, 0.5022, 0.4037]], "relaxed_in": "r²SCAN+rVV10", "starting_structure": "a calculated one from the Alexandria database"}, "ground_state": {"method": "r²SCAN+rVV10", "program": "dft", "energy_above_hull_meV_per_atom": 39, "magnetic_order": "none"}, "notes_on_the_results": {"notes": ["Without the coupling, neither edge is a threefold level that lies clear of the other bands, so no split-off energy is given.", "Spins at the valence edge: the band's two branches lie 18 meV apart. The edge lies 0.044 Å⁻¹ from Γ, where time reversal makes them meet, and 2.5 meV higher than the band there. Near Γ they part by 2αk, with a linear coefficient α of 0.22 eV Å along [1 0 0] and next to nothing across it. The spins keep mostly to one axis, along [0 1 0]. Their component along it makes up 100% of their squared length, with each direction of k weighted by its splitting squared. Rashba's pattern makes up 53% of the spins' squared length, with the same weights.", "Spins at the conduction edge: the band's two branches lie within 1 meV of each other. Near Γ they have no splitting that is linear in k, or one with a coefficient under 0.05 eV Å. The fit gives about 0.005, which is too small to be resolved here."]}, "run_times": {"this_property": ["r²SCAN single point, 2 runs (18 atoms): 19 s (20 k-points) and 49 s (80 k-points) on 4 vCPUs (Intel Xeon).", "r²SCAN single point with band energies (18 atoms, 20 k-points, bands at 48 k-points): 15 s on 16 vCPUs (Intel Xeon).", "r²SCAN single point with band energies (18 atoms, 20 k-points, bands at 4 k-points): 21 s on 4 vCPUs (Intel Xeon).", "r²SCAN+SOC single point with band energies (18 atoms, 20 k-points, with a search for the band edges over many further k-points): 1.9 min on 16 vCPUs (Intel Xeon).", "Together these used 40 vCPU-minutes."]}}